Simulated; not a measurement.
{"formula": "SrYZn2", "space_group": "P4/mmm", "property": "electric field gradients and quadrupole couplings", "method": {"name": "r²SCAN", "program": "dft", "known_error": "In our tests on 74 crystals, 83 quadrupole couplings of various elements lay typically 10% from the measured ones, and within 25% four times in five, though small ones can be far off."}, "notes": ["The gradients are for atoms at rest. Vzz is the tensor's principal value of largest size. A coupling is the size of eQVzz/h, for the isotope's tabulated quadrupole moment Q (Stone, IAEA, INDC(NDS)-0833, 2021)."], "caution": "Some of these results are doubtful; see the notes after them.", "structure": {"cell": {"a": 3.723, "c": 7.395}, "sites": [["Sr", "1a", 0, 0, 0], ["Y", "1b", 0, 0, 0.5], ["Zn", "2h", 0.5, 0.5, 0.2939]], "relaxed_in": "r²SCAN", "starting_structure": "a calculated one from the Alexandria database"}, "values": {"sites": {"Sr": {"Vzz_1e21_V_per_m2": -3.17, "asymmetry": 0.0, "isotope": "87Sr", "quadrupole_coupling_size_MHz": 23.4, "highest_NQR_line_MHz": 3.9}, "Y": {"Vzz_1e21_V_per_m2": 6.04, "asymmetry": 0.0}, "Zn": {"Vzz_1e21_V_per_m2": -0.6, "asymmetry": 0.0, "Vzz_axis": "along c (towards a neighbouring Zn)", "isotope": "67Zn", "quadrupole_coupling_size_MHz": 1.77, "highest_NQR_line_MHz": 0.531}}}, "ground_state": {"method": "r²SCAN", "program": "dft", "energy_above_hull_meV_per_atom": 64, "magnetic_order": "none"}, "notes_on_the_results": {"notes": ["At Sr and Y, a coarser mesh of k-points may change the gradient by up to a quarter, or by 0.04 × 10²¹ V/m² where it is small."]}, "run_times": {"this_property": ["r²SCAN single point with electric field gradients (4 atoms, 9,702 k-points): 13 s on 16 vCPUs (AMD EPYC).", "r²SCAN single point with electric field gradients (4 atoms, 3,872 k-points): 19 s on 4 vCPUs (AMD EPYC).", "Together these used 4.7 vCPU-minutes."]}}